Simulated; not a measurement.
{"step": "Mo(CH2CHCH2)Cp(CO)2* → Mo(CH2CHCH2)Cp(CO)* + CO*", "covered_by": "(Cp)*, 3 in the cell, or 1.7 a nm²", "abbreviations": {"Cp": "cyclopentadienyl, C5H5"}, "face": "Mo(110)", "about": "Part of a network of reactions for the thermal atomic layer deposition of Mo on itself. The slab was cut from the crystal at rev-vdW-DF2's lattice (a = 3.149 Å), and is 6.7 Å thick, with its lowest 50% of atoms held. In rev-vdW-DF2's tests of this slab with Cl, CO and an adatom, a finer k-mesh than the energies' moved an energy of adsorption by up to 0.03 eV (1.5%), a wider cell (where the site was the same) by 0.02 eV (0.8%), and more held layers by 0.02 eV (0.9%), where the percentages are of those energies' mean size. ", "method": "Plane-wave PAW DFT in our DFT code. rev-vdW-DF2 made the structures and vibrations, from starts that learned potentials proposed, and r²SCAN+rVV10, optB88-vdW and RPBE are single points on those structures. optB88-vdW is close kin to rev-vdW-DF2, so their agreement shows little. RPBE has no dispersion, so it binds large fragments too weakly, to the slab and to each other. A star marks what is adsorbed. Energies are electronic, with no zero-point energy unless they say so. PET-MAD ran with D3 dispersion. The slab is Mo100, with its lowest 50 atoms held, in a cell of 1.75 nm² by 25 Å, with a dipole correction. Its k-mesh is 2×2 shifted for structures and 3×3 for energies, which are extrapolated from a Gaussian smearing of 0.2 eV. Each energy had a search for lower electronic states. rev-vdW-DF2's also tested for a magnet, and the other methods have spin only where it found one. In a bond or a structure the slab's atoms are marked (s) and the layer's (l), and z is from the slab's highest atom under the layer alone. Atoms count as bonded within 1.22 times the sum of their covalent radii plus 0.1 Å, and hollows of different stacking aren't told apart. Wavenumbers are with the slab held still, so by the reduced mass the stretch of a bond to one of its atoms is too low, by up to about half where that atom is much the lighter. The layer is held still too, so the stretch of a heavy atom's bond to one of its light atoms can be several times too low. The layer's copies are spectators, and whatever the equation names is added to them. Every structure has that same count, which stay whole on the slab but are arranged anew, and its energy is taken against the layer alone, as its own search arranged it, which needn't be the lowest way. What is added can squeeze the spectators into the rest of a small cell, which can cost more than on a wide face at this coverage. Only a metal atom that is added, bare or in a complex, may bond to spectators, and not if one of its ligands is their like. Any other bond to one counts as another species, and so as another step. Whether such a layer would form, or last at a process's temperature, isn't tested here. Each reactant and product is at its lowest found, in a cell of its own with the whole layer. But Mo(CH2CHCH2)Cp(CO)2* was sought by landing the free molecule, so a lower form may lie behind a barrier. A path may pass through such a form, and the values still count from the given one.", "the_layer_alone_in_rev-vdW-DF2": {"copies_by_their_bonds": {"C to 1 Mo; C to 2 Mo (×4)": 3}}, "search": "The learned potential PET-MAD began 18 scans and 40 guesses with the bonds half made, tried tops in 64 further arrangements of the spectators, and refined the lowest. DFT tried 3 of its lowest paths, and a lower one may exist. Moves between sites, of the spectators too, are taken to be faster than the step.", "known_errors": ["Against 15 barriers of small molecules on Ru, Rh, Ir and NiAl, derived from measurements (three are those of functionals that match molecular beams, one of them RPBE), the mean absolute error was 0.41 eV (46% of the mean size) in rev-vdW-DF2, 0.50 (55%) in r²SCAN+rVV10, 0.35 (39%) in optB88-vdW and 0.16 (18%) in RPBE. On average rev-vdW-DF2 put the 7 from the gas 0.56 eV (77%) too low, the 5 splittings on the surface 0.29 eV (31%) too low and the 3 recombinations 0.28 eV (22%) too high. In rev-vdW-DF2, 29 differences between them of over 0.2 eV (0.87 on average) were 58% off, and 86% had the right sign. So rev-vdW-DF2 missed our pass mark (0.2 eV and 25%, with differences under 50% off and 85% right in sign). RPBE met it. Trends between faces are barely tested. No measured case had a halogen, a precursor or a large ligand, or was on Mo or a silicide.", "In all 26 whole reactions that were checked against tabulated enthalpies (of metal halides, carbonyls and RuO₄), all four methods put the way from the gaseous precursor to the film too far uphill, by a mean 1.6 to 1.9 eV a molecule (47% to 57% of the mean size). Their spread doesn't show this error, and how it's shared among the steps is unknown.", "That check is of clean faces. Among spectators only two values were checked, water's binding among O on Ru and CO's barrier to burning among O on Rh (with 0.44 of a layer, against the measured 0.5), and the mean absolute error was 0.18 eV (20% of the mean size) in rev-vdW-DF2, 0.33 (37%) in r²SCAN+rVV10, 0.18 (21%) in optB88-vdW and 0.27 (30%) in RPBE. These are too few for a pass.", "A lower arrangement may exist. A fragment that is no step's reactant has seldom had such a start.", "Of 161 random states and tops on covered faces, a search twice as long from another seed found one lower by over 0.1 eV for 29 (18%), by 1.12 eV at most, and only a higher one for 25. It found one for 1 of the 2 that had none.", "In 14 random cases with no spin in the narrower cells, VASP's r²SCAN+rVV10 gave the saddles' heights over their two ends within 0.008 eV of this program's on average (1.0% of their mean size), and 0.04 eV at worst."], "outcome": "The top is a saddle that was converged on DFT's forces, with a negative curvature along its mode. DFT relaxations from its two sides gave the structures before and after it. Those could stop at 0.05 eV/Å, so either may be a shelf and no true minimum.", "top_above_the_reactants_eV": {"covered": {"rev-vdW-DF2": 0.42, "r²SCAN+rVV10": 0.34, "optB88-vdW": 0.43, "RPBE": 0.46, "range": "0.12 eV, 29% of their mean size (0.09 eV without RPBE)"}, "clean": {"rev-vdW-DF2": 0.38, "r²SCAN+rVV10": 0.42, "optB88-vdW": 0.35, "RPBE": 0.4}}, "top_above_the_free_molecule_eV": {"covered": {"rev-vdW-DF2": -4.63, "r²SCAN+rVV10": -5.36, "optB88-vdW": -4.39, "RPBE": -1.25, "range": "4.11 eV, 105% of their mean size (0.97 eV without RPBE)", "signs": "agree"}, "clean": {"rev-vdW-DF2": -4.79, "r²SCAN+rVV10": -5.32, "optB88-vdW": -4.5, "RPBE": -1.93}}, "rise_of_the_top_from_the_clean_face_eV": {"rev-vdW-DF2": 0.16, "r²SCAN+rVV10": -0.03, "optB88-vdW": 0.12, "RPBE": 0.68, "range": "0.71 eV, 287% of their mean size (0.19 eV without RPBE)", "signs": "too near zero to tell"}, "entrance": "PET-MAD pressed the molecule through the layer onto the slab and lifted it off in several ways, and DFT relaxed only the highest point of the lowest one or two, with the height of its centre held and springs that keep its bonds from stretching far, which can raise it. A point whose layer then moved by over 0.8 Å is passed over, so the easiest way in may be lower. It lay 4.8 Å from the slab, and at -0.33 eV against the free molecule in rev-vdW-DF2. So no clear barrier over the gas was seen, but the potential may hide one further in.", "rates": {"about": "By transition-state theory, at kT/h over the highest in free energy of the top and the two sides, with no tunnelling, diffusion or count of equivalent paths. Where two fragments meet, a constant is per site, and is to be multiplied by both coverages. The adsorbate's atoms vibrate harmonically on a rigid slab, with imaginary modes and those under 50 cm⁻¹ raised to that, which understates the entropy of what is loosely bound. They leave out the layer's own vibrations and the entropy of its arrangements. The products apart have no energy here, so no rise to them is counted.", "°C": [200, 300, 400], "forward": {"rev-vdW-DF2_zero_point_change_to_the_top_eV": 0.0, "rev-vdW-DF2_prefactor_over_the_top_at_300_°C_per_s": "3.6e+12", "log10_rate_constant_per_s": {"rev-vdW-DF2": [8.0, 8.8, 9.4], "r²SCAN+rVV10": [8.9, 9.6, 10.0], "optB88-vdW": [7.9, 8.7, 9.3], "RPBE": [7.6, 8.5, 9.1], "range": [1.3, 1.1, 0.9], "range_without_RPBE": [1.0, 0.9, 0.7]}}, "from_the_gas": {"about": "Of an ideal gas that is trapped at every collision, and then either leaves or takes this step, on 15 sites a nm². It assumes a free way to where the path begins, which may be a ready hole in the layer, so the real chance may be orders of magnitude lower.", "collisions_per_site_and_s_at_10_Pa": [5000.0, 4600.0, 4200.0], "log10_chance_per_collision_if_the_way_in_is_free": {"rev-vdW-DF2": [0.0, 0.0, 0.0], "r²SCAN+rVV10": [0.0, 0.0, 0.0], "optB88-vdW": [0.0, 0.0, 0.0], "RPBE": [0.0, 0.0, 0.0], "range": [0.0, 0.0, 0.0], "range_without_RPBE": [0.0, 0.0, 0.0]}}}, "in_rev-vdW-DF2": {"apart": {"Mo(CH2CHCH2)Cp(CO)2*": "Mo to 4 Mo; C to 3 Mo (×3); H to 1 Mo; C to 1 Mo; C to 2 Mo; O to 1 Mo; O to 2 Mo"}, "along_the_path": {"before": {"eV_against_the_top_on_the_structures_mesh": -0.46, "parting_Mo1–C20_Å": 2.11, "bonded": "Mo to 4 Mo; C to 3 Mo (×3); H to 1 Mo; C to 1 Mo; C to 2 Mo; O to 1 Mo; O to 2 Mo"}, "top": {"eV_against_the_top_on_the_structures_mesh": 0.0, "parting_Mo1–C20_Å": 3.01, "bonded": "Mo to 4 Mo; C to 3 Mo (×3); H to 1 Mo; C to 1 Mo; C to 2 Mo; O to 1 Mo; O to 2 Mo"}, "after": {"eV_against_the_top_on_the_structures_mesh": -0.13, "parting_Mo1–C20_Å": 3.67, "bonded": "Mo to 4 Mo; C to 3 Mo (×3); H to 1 Mo; C to 1 Mo; C to 2 Mo; O to 1 Mo; O to 2 Mo"}}, "at_the_top": {"bonds_to_the_slab_Å": {"Mo1–Mo(s)": [2.62, 2.89, 3.04, 3.36], "C2–Mo(s)": [2.29, 2.37, 2.42], "H3–Mo(s)": [2.09], "C5–Mo(s)": [2.17], "C7–Mo(s)": [2.34, 2.42], "C20–Mo(s)": [1.99, 2.23, 2.68], "O21–Mo(s)": [2.26], "C22–Mo(s)": [2.11, 2.34, 2.37], "O23–Mo(s)": [2.14, 2.32]}, "own_bonds_Å": {"C2–H3": 1.15, "Mo1–C5": 2.5, "C2–C5": 1.5, "C5–C7": 1.47, "Mo1–C10": 2.37, "Mo1–C12": 2.33, "C10–C12": 1.43, "Mo1–C14": 2.35, "C12–C14": 1.43, "Mo1–C16": 2.42, "C14–C16": 1.43, "Mo1–C18": 2.44, "C10–C18": 1.43, "C16–C18": 1.41, "C20–O21": 1.26, "Mo1–C22": 2.01, "C22–O23": 1.35}, "bader_charge_e": -2.88, "bader_charges_e": {"Mo1": 0.94, "C2": -0.43, "C5": -0.31, "C7": -0.35, "C10": -0.15, "C12": -0.11, "C14": -0.13, "C16": -0.11, "C18": -0.13, "C20": 0.06, "O21": -1.15, "C22": -0.23, "O23": -1.1}, "work_function_eV": {"the_layer_alone": 3.71, "with_it": 3.55}, "wavenumbers_cm-1": "83i 79 84 100 139 160 164 182 236 238 254 261 277 301 307 322 329 338 364 377 410 431 447 479 502 566 574 587 602 666 714 765 784 810 822 828 887 903 908 960 996 1000 1003 1051 1052 1062 1095 1096 1113 1127 1205 1246 1289 1342 1347 1353 1381 1413 1423 2390 2669 2782 3000 3014 3125 3140 3154 3165 3181", "to_the_nearest_spectators_Å": ["O21–H(l) 2.14", "O21–H(l) 2.38", "O23–C(l) 2.77"], "structure_Å": "Mo1 0.00 0.00 2.20; C2 -1.63 -3.19 1.59; H3 -2.59 -3.77 1.87; H4 -0.77 -3.76 2.03; C5 -1.70 -1.82 2.21; H6 -1.24 -1.78 3.20; C7 -3.00 -1.17 1.95; H8 -3.86 -1.90 2.07; H9 -3.17 -0.24 2.49; C10 0.56 -0.53 4.44; H11 0.86 -1.53 4.74; C12 1.42 0.50 3.98; H13 2.50 0.42 3.84; C14 0.64 1.67 3.72; H15 0.99 2.63 3.36; C16 -0.71 1.36 4.07; H17 -1.56 2.04 4.00; C18 -0.76 0.03 4.52; H19 -1.66 -0.49 4.84; C20 -1.44 2.52 1.41; O21 -0.96 3.47 2.09; C22 1.83 -0.05 1.37; O23 3.14 0.10 1.69; Mo(s) -1.45 -1.35 0.10; Mo(s) -2.21 1.31 0.04; Mo(s) 1.33 -1.43 -0.13; Mo(s) 0.50 1.24 -0.06; Mo(s) -3.16 -3.90 -0.14; Mo(s) -0.40 -3.91 -0.20; Mo(s) -4.13 -1.24 -0.09; Mo(s) -3.28 3.84 -0.03; Mo(s) -0.44 3.84 -0.08; Mo(s) 3.15 1.23 -0.13; Mo(s) 4.12 -1.29 0.11; H(l) -2.54 4.88 2.41; H(l) 1.10 4.63 2.44; C(l) 5.51 -1.27 2.11"}}, "doubts": ["Some of these results are doubtful; see the notes after them."], "notes_on_the_results": {"doubts": ["In rev-vdW-DF2 2 of 4 starts of Mo(CH2CHCH2)Cp(CO)2* didn't stay as they were. The lowest of those became MoCp(CO)2* + CH2CHCH2*, 0.08 eV below the given state, which may be short-lived.", "On PET-MAD 19 of 112 starts of Mo(CH2CHCH2)Cp(CO)2* on the clean face broke up, so it may split as it lands. Its state is only the lowest that stayed whole."]}, "run_times": ["a search for a fragment's layers with the learned potential PET-MAD (190 atoms): 2,971 s on 16 vCPUs (AMD EPYC).", "anneals by molecular dynamics, and relaxations with a learned potential, and not DFT (130 atoms): 124 s on one shared H100.", "relaxations with a learned potential, and not DFT (130 atoms): 2 s on one shared H100.", "rev-vdW-DF2 relaxation of a slab in our DFT code, 4 runs (130 atoms): 155 to 189 s each on 16 vCPUs (AMD EPYC).", "rev-vdW-DF2 single point on a slab in our DFT code, with a search for lower electronic states, 2 runs (130 atoms): 88 to 773 s each on 16 vCPUs (AMD EPYC).", "a search for a fragment's poses with the learned potential PET-MAD (123 atoms): 1,533 s on 16 vCPUs (AMD EPYC).", "a search for a step's saddles with the learned potential PET-MAD, 2 runs (123 to 153 atoms): 1,492 to 1,622 s each on 16 vCPUs (AMD EPYC).", "a search for a fragment's poses among spectators with the learned potential PET-MAD (153 atoms): 2,327 s on 16 vCPUs (Intel Xeon).", "rev-vdW-DF2 search for a saddle and its ends in our DFT code, with the learned potential PET-MAD choosing the steps (153 atoms): 3,025 s on 16 vCPUs (AMD EPYC).", "r²SCAN+rVV10 single point on a slab in our DFT code, with a search for lower electronic states, 2 runs (130 to 153 atoms): 260 to 444 s each on 16 vCPUs (AMD EPYC).", "optB88-vdW single point on a slab in our DFT code, with a search for lower electronic states, 2 runs (130 to 153 atoms): 120 to 123 s each on 16 vCPUs (AMD EPYC).", "RPBE single point on a slab in our DFT code, with a search for lower electronic states, 2 runs (130 to 153 atoms): 71 to 217 s each on 16 vCPUs (AMD EPYC).", "a run of our DFT code that needed more memory (153 atoms): 674 s on 16 vCPUs (Intel Xeon).", "rev-vdW-DF2 single point on a slab in our DFT code, with a search for lower electronic states (153 atoms): 383 s on 32 vCPUs (Intel Xeon).", "rev-vdW-DF2 force constants of an adsorbate by finite differences in our DFT code, 4 runs (153 atoms): 1,326 to 5,011 s each on 16 vCPUs (AMD EPYC, Intel Xeon)."]}